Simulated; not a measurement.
{"formula": "SrNiAsH", "space_group": "P4/nmm", "property": "Bader charges", "method": {"name": "r²SCAN, with Bader's analysis of the density", "program": "our DFT code", "known_error": "In our tests on over 100 crystals, our DFT code's and VASP's mean charges of an element differed by 0.01 e in the median, and by about 0.3 e at most, in perchlorates, where our DFT code's match a calculation with all the electrons."}, "notes": ["A Bader charge is not an oxidation state: in a salt it's usually smaller, and in an alloy it also counts how the atoms share the space.", "Our own script averages the atoms' charges, and gives any maximum of the density on a bond between two like atoms of a non-metal or metalloid to those atoms.", "Electrons between the atoms, as in an electride, count as an atom's unless the density has a maximum there."], "structure": {"origin_choice": 2, "cell": {"a": 4.093, "c": 8.221}, "sites": [["Sr", "2c", 0.25, 0.25, 0.3341], ["Ni", "2a", 0.75, 0.25, 0], ["As", "2c", 0.25, 0.25, 0.8614], ["H", "2b", 0.75, 0.25, 0.5]], "relaxed_in": "r²SCAN", "starting_structure": "a calculated one from the Alexandria database"}, "values": {"mean_charges_e": {"Sr": 1.46, "Ni": 0.02, "As": -0.73, "H": -0.74}, "mean_basin_volumes_Å3": {"Sr": 18.4, "Ni": 13.6, "As": 24.9, "H": 12.0}}, "ground_state": {"method": "r²SCAN", "program": "our DFT code", "energy_above_hull_meV_per_atom": 0, "magnetic_order": "none"}, "run_times": {"this_property": ["Our DFT code, r²SCAN single point with Bader charges (8 atoms, 648 k-points): 27 s on 4 vCPUs (Intel Xeon)."]}}